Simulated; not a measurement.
{"formula": "SrSnTeO6", "space_group": "P-31c", "property": "electric field gradients and quadrupole couplings", "method": {"name": "r²SCAN", "program": "dft", "known_error": "In our tests on 74 crystals, 83 quadrupole couplings of various elements lay typically 10% from the measured ones, and within 25% four times in five, though small ones can be far off."}, "notes": ["The gradients are for atoms at rest. Vzz is the tensor's principal value of largest size. A coupling is the size of eQVzz/h, for the isotope's tabulated quadrupole moment Q (Stone, IAEA, INDC(NDS)-0833, 2021).", "Spin–orbit coupling is left out, which can move the gradients at and beside Sn and Te. In our tests it moved some heavy elements' by next to nothing, and Bi's in Bi₂Se₃ by over half.", "The remaining notes are on the crystal's structure and ground state.", "The gap in r²SCAN is typically 20 to 30% too narrow, by our tests."], "values": {"sites": {"Sr": {"Vzz_1e21_V_per_m2": -3.56, "asymmetry": 0.0, "isotope": "87Sr", "quadrupole_coupling_size_MHz": 26.2, "highest_NQR_line_MHz": 4.37}, "Sn": {"Vzz_1e21_V_per_m2": 5.89, "asymmetry": 0.0}, "Te": {"Vzz_1e21_V_per_m2": 2.7, "asymmetry": 0.0}, "O": {"Vzz_1e21_V_per_m2": 10.2, "asymmetry": 0.75, "Vzz_axis": "at 17° to its shortest bond (to Te)", "isotope": "17O", "quadrupole_coupling_size_MHz": 6.33, "highest_NQR_line_MHz": 1.75}}}, "structure": {"cell": {"a": 5.321, "c": 10.72}, "sites": [["Sr", "2b", 0, 0, 0], ["Sn", "2c", "1/3", "2/3", 0.25], ["Te", "2d", "2/3", "1/3", 0.25], ["O", "12i", 0.0188, 0.3851, 0.6473]], "relaxed_in": "r²SCAN", "starting_structure": "a calculated one from the Alexandria database"}, "ground_state": {"method": "r²SCAN", "program": "dft", "energy_above_hull_meV_per_atom": 0, "magnetic_order": "none"}, "notes_on_the_results": {"notes": ["By Löwdin's projections, O's p orbital along the axis of Vzz holds 1.50 electrons, and the two across it 1.77 each on average. These counts move charge from anions to cations, so they compare only between sites with like neighbours, and to about 0.03 electron. In our tests such counts followed large changes of a gradient, but not always those of about 10%."]}, "run_times": {"this_property": ["r²SCAN single point with electric field gradients (18 atoms, 196 k-points): 12 s on 4 vCPUs (AMD EPYC).", "r²SCAN single point (18 atoms, 196 k-points): 20 s on 4 vCPUs (AMD EPYC).", "Together these used 2.1 vCPU-minutes."]}}